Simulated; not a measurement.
{"formula": "K2Tl2MnO6", "space_group": "C2/m", "property": "band gap", "method": {"name": "HSE06, without phonons or spin–orbit coupling, but for the values that name the coupling", "program": "our DFT code", "known_error": "In our tests on 44 magnetic insulators of 3d metals, HSE06 missed the measured gap, mostly an edge of absorption, by 0.7 eV on average, and was usually too wide."}, "notes": ["Whether the gap is direct is judged in the zone of the magnetic cell, which is twice as large as the crystal's primitive cell and folds its bands.", "Excitations within a partly filled d shell can absorb light far below this gap.", "That is with the moments along c, and is only an estimate, since a magnet's band edges may be other states in the two methods.", "The remaining notes are on the crystal's structure and ground state.", "r²SCAN can choose the wrong magnetic order, or give one to a crystal that really has none."], "caution": "The crystal's structure or ground state is in some doubt; see the notes after the results.", "values": {"band_gap_eV": 2.58, "gap_type": "direct", "least_direct_gap_eV": 2.58, "band_gap_with_spin_orbit_eV": 2.58}, "structure": {"cell": {"a": 5.68, "b": 9.631, "c": 6.481, "beta": 107.31}, "sites": [["K", "4g", 0, 0.1702, 0], ["Tl", "4h", 0, 0.335, 0.5], ["Mn", "2c", 0, 0, 0.5], ["O", "4i", 0.2231, 0, 0.326], ["O", "8j", 0.2009, 0.1444, 0.6759]], "relaxed_in": "r²SCAN", "starting_structure": "a calculated one from the Alexandria database"}, "ground_state": {"method": "r²SCAN", "program": "our DFT code", "energy_above_hull_meV_per_atom": 54, "band_gap_eV": 1.61, "band_gap_with_spin_orbit_eV": 1.6, "magnetic_order": "antiferromagnetic"}, "repeats": [{"of": "relaxation and ground state", "report": ["VASP relaxed K₂Tl₂MnO₆ again in r²SCAN, from our DFT code's structure but with its own starting spins, with VASP's own PAW files and energies of the elements. Our DFT code's values are in brackets.", "It has space group C2/m, with a = 5.683 Å (5.680 Å), b = 9.635 Å (9.631 Å), c = 6.479 Å (6.481 Å), β = 107.33° (107.31°), and no atom shifted by more than 0.003 Å within the cell.", "Formation energy: −1.392 eV per atom (−1.388).", "Volume: 15.39 Å³ per atom (15.39).", "Gap in HSE06: 2.58 eV (2.58).", "Gap in r²SCAN: 1.60 eV (1.61).", "Net moment: 0.00 μB per formula unit (0.00).", "Largest site moment: 2.58 μB (2.57).", "Magnetism: antiferromagnetic, with no net moment. Spins are opposed in all of the Mn–Mn pairs at 5.59 Å and in none at 5.68 Å. The spins form alternating (010) layers, 4.8 Å apart. The moments within atomic spheres, whose radii are about 0.4 of each atom's shortest bond and so grow with it, are Mn ±2.58, O2 ±0.05 μB.", "This is the lowest state found from seven collinear starts. On the structure relaxed from parallel spins, rougher runs with fewer k-points give the states these energies in meV per Mn, by the share of Mn–Mn pairs that are opposed: this order (all at 5.59 Å and none at 6.48 Å), −40; half at 5.59 Å and none at 6.48 Å, −37; all at 5.59 Å and all at 6.48 Å, −34; half at 5.59 Å and all at 6.48 Å, −33; parallel, 0. With each relaxed and with the full k-points, this state lies 33 meV per Mn below parallel spins. The list leaves out further states, from −2.9 up.", "By our own fit to the orders' energies, the couplings compete. So a non-collinear order, which this search leaves out, is likely to be lower.", "For the gap, VASP ran HSE06 on a coarse k-mesh. Its gap is corrected by the change in our DFT code's from that mesh to the ground state's, which is −0.03 eV."], "run_times": {"this_calculation": ["The learned potential PET-OMat, finite-difference Hessian to precondition DFT's relaxation, 2 runs: 7 s (22 atoms) and 9 s (11 atoms) on 4 vCPUs (Intel Xeon).", "Our DFT code, HSE06 single point with band energies (22 atoms, 3 k-points, bands at 1 k-point, spin-polarised): 8 s on 16 vCPUs (Intel Xeon)."]}}], "notes_on_the_results": {"notes": ["Spin–orbit coupling doesn't change the gap in r²SCAN on this structure, and so is taken not to change HSE06's.", "The remaining notes are on the crystal's structure and ground state.", "A non-collinear magnetic order, of which none was calculated, is likely to be lower."]}, "run_times": {"this_property": ["Our DFT code, HSE06 single point with band energies (22 atoms, 24 k-points, bands at 6 k-points, spin-polarised): 43 s on 16 vCPUs (Intel Xeon)."]}}